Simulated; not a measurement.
{"formula": "Mg2CrRh5B2", "space_group": "P4/mbm", "property": "orbital make-up of the electronic states", "method": {"name": "r²SCAN, with Löwdin's projections of the states", "program": "our DFT code", "known_error": "In our tests on 61 crystals, our DFT code and VASP agreed within 0.05 eV on a centre and 1 point on a share nine times in ten, but another choice of orbitals often changes a share by 10 to 60% of itself, and typically moves a centre by 0.1 eV, or by 0.3 for an early metal's d and 0.7 for a metal's p."}, "notes": ["Our DFT code projects the states on free atoms' orbitals, made orthogonal by Löwdin's method, and our own script averages over energy, so counts and shares are approximate.", "A shell's centre is the mean energy of the middle 80% of its filled states, over all its element's atoms, and its marks are the means around their 10% and 90% points. Its count includes its share of the bonds, so a formally empty shell has one too.", "Energies are from the Fermi level, and states are counted down to −12 eV, or −17 for Cr 3d and B 2p. A shell may have gaps between its marks, so its centre is a mean and needn't be a level. Weight in a distant band can pull a mark far out, and the centre too.", "Densities of states are of both spins, and are converged to about 5%, except beside narrow peaks and in dips. Those at the Fermi level are averaged over about 0.1 eV, so beside a steep edge they take in its tail.", "The rest of the states lies in shells that aren't named, such as most elements' outer s, or in no orbital, as between the atoms. Most metals' empty p shells aren't projected on, so their neighbours' counts and shares take in part of that weight.", "The remaining notes are on the crystal's structure and ground state.", "r²SCAN can give a metal moments that are too large, or that the real one lacks, and can choose the wrong order."], "values": {"filled_shells": {"Cr 3d": {"electrons_per_atom": 4.8, "centre_eV": -2.01, "lower_mark_eV": -4.2, "upper_mark_eV": -0.4}, "Rh 4d": {"electrons_per_atom": 8.4, "centre_eV": -2.92, "lower_mark_eV": -5.5, "upper_mark_eV": -1.0}, "B 2p": {"electrons_per_atom": 2.5, "centre_eV": -4.67, "lower_mark_eV": -6.4, "upper_mark_eV": -1.3}}, "states_at_the_fermi_level_per_eV_per_atom": 0.27, "mean_states_per_eV_per_atom_in_ranges_from_the_fermi_level": {"−1.5 to 0 eV": 0.79, "−0.3 to 0 eV": 0.31, "0 to 0.3 eV": 0.4, "0 to 1.5 eV": 0.36}, "shares_at_the_fermi_level_percent": {"Rh 4d": 55, "Cr 3d": 20, "B 2p": 8, "the rest": 17}, "states_at_the_fermi_level_per_eV_per_atom_of_its_element": {"Cr 3d": 0.52, "Rh 4d": 0.29, "B 2p": 0.11}}, "structure": {"cell": {"a": 9.399, "c": 2.897}, "sites": [["Mg", "4g", 0.1769, 0.6769, 0], ["Cr", "2a", 0, 0, 0], ["Rh", "2c", 0, 0.5, 0.5], ["Rh", "8j", 0.0711, 0.2176, 0.5], ["B", "4g", 0.3756, 0.8756, 0]], "relaxed_in": "r²SCAN", "starting_structure": "a calculated one from the Materials Cloud three-dimensional crystals database, as copied in the data set Massive Atomic Diversity"}, "ground_state": {"method": "r²SCAN", "program": "our DFT code", "energy_above_hull_meV_per_atom": 0, "magnetic_order": "antiferromagnetic"}, "notes_on_the_results": {"notes": ["Within 1.5 eV of the Fermi level the density of states, per eV and atom and averaged over about 0.1 eV, is highest (1.17) at the lower end of that range. Within 1.5 eV of the Fermi level it is lowest (0.24) at +0.55 eV."]}, "run_times": {"this_property": ["Our DFT code, r²SCAN single point with density of states (40 atoms, 96 k-points, 588-point k-mesh for the density of states, spin-polarised): 4.0 min on 16 vCPUs (AMD EPYC)."]}}